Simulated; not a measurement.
{"material": "amorphous Ni₅₁Ta₄₉", "family": "amorphous metals", "design": {"base": "Ni", "second": "Ta", "second_percent": 49, "third": null, "third_percent": 0, "fourth": null, "fourth_percent": 0}, "nominal_atomic_percent": {"Ni": 51.0, "Ta": 49.0}, "method": "One cell of this glass, which learned potentials quenched from the melt and DFT then relaxed. One cell's values scatter about the glass's. So fast a quench leaves more disorder than a real glass has, and the composition may really crystallise or unmix. VASP then calculated the cells in r²SCAN at one k-point, without spin. A cell counts as relaxed if no force is over 0.15 eV/Å. For the moduli, our DFT code relaxed the atoms of this cell further, to a tolerance of 0.01 eV/Å, in r²SCAN at one k-point, at VASP's volume and with spin treated as in VASP. No atom moved by more than 0.05 Å. Our DFT code then relaxed the atoms again under each of six strains, at ±1%. A cell gives no moduli if an atom then moves by over 0.15 Å. One k-point is coarse for a metal, so a finer mesh could move the moduli either way. The moduli are Voigt's averages, an upper bound. Neighbours are counted within the mean of their solid-angle shells, and their means are over the atoms. The mean bond length averages each kind of bond's median. The formation energy is from the elements' crystals and molecules, whose runs had their own cutoff and k-meshes, with no correction.", "check_against_measurements": {"summary": "Against measurements on amorphous metals, this method's mean error, and its root-mean-square error in a change, were: density 3% high and 9% (31 cases); Young's modulus 9% low and 17% (58 cases, and 2 with no value). Over amorphous materials of all sorts, they were 1% high and 2% for 50 bond lengths, and 1% high and 13% for 53 coordination numbers. No formation energy or thermal conductivity was compared. Magnetisations were compared almost only for alloys rich in Fe, Co and Ni. The spins start parallel, so a dilute alloy can keep a moment here and really be no ferromagnet, as Co₄₅Y₅₅ did, with 0.12 T. Moduli for which DFT relaxed the atoms under strain, as here, weren't compared with measurements. In those that were, a learned potential proposed how the atoms shift, which relaxes them less fully, and so gives stiffer values. So this record's method is probably further below measured moduli, on average, than that comparison shows.", "properties": {"density": {"bar": "missed, with an error in a change of 9%, against a bar of 5.5% and 80% for predicting no change", "least_change_taken_as_resolved": "10%"}, "Young's modulus": {"bar": "unchecked", "least_change_taken_as_resolved": "22%"}}}, "atoms_in_the_cell": {"Ni": 52, "Ta": 50}, "density_g_per_cm3": 13.757, "youngs_modulus_gpa": 128.449, "mean_coordination": 12.216, "mean_bond_length_angstrom": 2.731, "formation_energy_ev_per_atom": -0.107, "bulk_modulus_gpa": 215.593, "shear_modulus_gpa": 45.852, "failures": [], "structure_from_the_learned_potential": {"cubic_cell_side_angstrom": 11.362, "positions_angstrom": {"Ni": [[5.27, 0.562, 2.069], [11.202, 8.749, 5.096], [4.992, 3.607, 6.253], [11.125, 1.704, 11.135], [1.547, 7.915, 7.168], [8.223, 11.352, 8.049], [8.46, 5.221, 11.034], [3.15, 2.199, 10.253], [3.87, 4.911, 1.791], [7.679, 8.064, 2.915], [5.938, 10.542, 8.425], [6.643, 8.13, 5.088], [8.689, 0.487, 4.164], [6.862, 10.347, 3.508], [5.6, 8.117, 7.841], [1.326, 6.918, 4.82], [3.771, 7.522, 6.551], [3.646, 6.327, 4.507], [1.697, 0.731, 1.1], [0.708, 1.388, 6.958], [6.494, 10.86, 11.202], [4.844, 9.796, 6.329], [3.199, 10.568, 2.374], [9.694, 8.778, 10.918], [9.025, 5.005, 6.667], [4.018, 0.59, 8.817], [1.42, 3.227, 5.337], [0.868, 2.602, 2.993], [10.765, 10.849, 4.219], [6.74, 3.831, 10.307], [4.652, 8.669, 4.115], [9.837, 0.025, 6.334], [3.652, 2.082, 5.083], [9.473, 8.987, 7.067], [2.216, 4.482, 9.263], [8.884, 9.233, 4.638], [0.034, 10.518, 0.152], [5.537, 6.009, 6.036], [5.057, 2.83, 8.862], [10.28, 10.289, 8.968], [10.635, 1.949, 4.883], [8.89, 3.691, 8.953], [4.649, 4.113, 3.993], [5.458, 2.069, 0.037], [0.981, 2.492, 9.208], [10.243, 6.55, 0.42], [2.94, 0.143, 6.594], [8.884, 6.747, 4.669], [0.335, 8.288, 0.905], [6.314, 5.433, 0.696], [4.338, 5.072, 8.034], [0.651, 6.118, 8.639]], "Ta": [[4.483, 6.986, 0.433], [4.243, 4.427, 10.678], [0.897, 9.932, 2.548], [11.043, 7.016, 2.973], [6.229, 3.467, 2.041], [6.349, 6.357, 9.56], [7.619, 0.743, 1.782], [9.342, 9.674, 2.113], [10.78, 6.798, 6.581], [3.152, 9.649, 8.304], [1.609, 6.152, 0.331], [6.328, 1.859, 4.369], [2.792, 7.68, 2.567], [2.599, 9.06, 11.327], [9.063, 11.253, 10.969], [11.027, 4.404, 10.196], [7.296, 10.531, 5.974], [3.478, 2.196, 2.566], [10.821, 4.344, 1.644], [7.683, 7.082, 6.968], [7.031, 1.428, 9.524], [8.764, 2.86, 3.214], [11.17, 3.808, 7.275], [8.511, 2.29, 6.331], [10.547, 4.6, 4.523], [10.096, 1.502, 8.756], [4.458, 11.217, 4.386], [3.97, 0.096, 11.326], [7.257, 4.614, 4.797], [9.351, 6.562, 9.185], [5.704, 6.453, 3.09], [7.91, 9.073, 9.091], [1.894, 4.894, 3.255], [2.248, 5.347, 6.538], [1.715, 3.268, 0.517], [1.414, 0.107, 9.672], [1.543, 0.723, 4.535], [6.846, 4.244, 7.733], [2.439, 9.223, 5.084], [5.245, 8.968, 10.206], [8.793, 2.766, 0.173], [2.869, 2.599, 7.564], [5.327, 9.305, 1.754], [5.516, 1.183, 6.916], [0.549, 10.267, 7.065], [10.542, 0.974, 2.064], [0.507, 8.43, 9.531], [3.188, 6.961, 9.212], [8.43, 5.578, 2.344], [7.537, 7.765, 0.386]]}}, "structure_relaxed_by_dft": {"cubic_cell_side_angstrom": 11.346, "positions_angstrom": {"Ni": [[5.275, 0.662, 2.26], [11.093, 8.615, 5.003], [4.824, 3.722, 6.164], [11.073, 1.824, 11.173], [1.56, 7.848, 7.068], [8.097, 0.184, 8.08], [8.432, 5.269, 10.984], [3.105, 2.116, 10.361], [3.874, 4.945, 1.731], [7.768, 7.961, 2.94], [5.907, 10.447, 8.203], [6.517, 7.969, 5.066], [8.732, 0.433, 4.15], [6.852, 10.297, 3.521], [5.585, 8.104, 7.723], [1.39, 6.848, 4.806], [3.747, 7.626, 6.337], [3.755, 6.285, 4.432], [1.785, 0.726, 0.929], [0.686, 1.347, 7.015], [7.15, 10.141, 0.156], [4.809, 9.77, 6.216], [3.227, 10.591, 2.383], [9.632, 8.872, 10.86], [8.97, 4.911, 6.544], [3.978, 0.347, 8.981], [1.442, 3.271, 5.359], [0.829, 2.666, 3.069], [10.831, 10.8, 4.275], [6.757, 3.759, 10.147], [4.601, 8.683, 4.026], [9.781, 0.006, 6.396], [3.633, 2.105, 5.107], [9.507, 8.922, 7.06], [2.171, 4.44, 9.308], [8.818, 9.187, 4.656], [0.085, 10.547, 0.068], [5.431, 6.017, 6.442], [5.042, 2.546, 9.044], [10.252, 10.437, 8.843], [10.632, 1.93, 4.907], [8.836, 3.951, 8.873], [4.477, 4.051, 3.945], [5.459, 2.298, 0.257], [0.908, 2.517, 9.205], [10.247, 6.628, 0.331], [2.917, 0.175, 6.651], [8.962, 6.748, 4.702], [0.36, 8.347, 0.838], [6.301, 5.266, 0.647], [4.313, 4.79, 8.185], [0.741, 6.105, 8.604]], "Ta": [[4.504, 6.989, 0.344], [4.212, 4.418, 10.651], [0.897, 10.049, 2.427], [11.114, 7.05, 2.91], [6.203, 3.501, 2.248], [6.311, 6.308, 9.436], [7.598, 0.756, 1.818], [9.323, 9.654, 2.105], [10.777, 6.754, 6.614], [3.102, 9.543, 8.109], [1.611, 6.215, 0.257], [6.393, 1.875, 4.499], [2.754, 7.723, 2.49], [2.663, 9.145, 11.206], [9.199, 0.041, 10.984], [10.978, 4.482, 10.171], [7.293, 10.512, 5.987], [3.391, 2.189, 2.522], [10.801, 4.392, 1.626], [7.696, 7.043, 6.921], [6.806, 1.039, 9.908], [8.76, 2.882, 3.314], [11.176, 3.824, 7.255], [8.537, 2.24, 6.327], [10.585, 4.638, 4.477], [9.936, 1.701, 8.823], [4.443, 11.246, 4.428], [4.24, 0.162, 0.078], [7.061, 4.745, 4.817], [9.33, 6.651, 9.16], [5.727, 6.526, 2.923], [7.924, 9.157, 9.018], [1.916, 4.913, 3.171], [2.407, 5.298, 6.521], [1.65, 3.317, 0.519], [1.413, 0.159, 9.542], [1.552, 0.78, 4.572], [6.73, 3.981, 7.651], [2.345, 9.26, 4.917], [5.294, 9.035, 10.115], [8.648, 2.852, 0.267], [2.839, 2.544, 7.661], [5.302, 9.274, 1.712], [5.472, 1.215, 6.985], [0.513, 10.173, 6.927], [10.534, 1.035, 2.118], [0.455, 8.453, 9.474], [3.256, 6.937, 9.132], [8.44, 5.537, 2.342], [7.503, 7.625, 0.381]]}}, "run_times": ["tight r²SCAN relaxation in our DFT code, 6 runs (98 to 102 atoms): 51 to 148 s each on 16 vCPUs (AMD EPYC).", "r²SCAN relaxations in our DFT code at a strain of each sign, 31 runs (98 to 102 atoms): 93 to 275 s each on 16 vCPUs (AMD EPYC, Intel Xeon)."]}